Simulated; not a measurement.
{"title": "Selective deposition: a molecule's loss from a full layer of Hthd [2,2,6,6-tetramethyl-3,5-heptanedione (enol)] on bare Mo(110), by H₂ [hydrogen]", "notation": "A star marks what is bound to the surface. Where an atom or a bond is called the face's, it may be the layer's.", "scope": "Only a few sorts of loss were searched, and “the by-product” is whatever leaves the layer. The co-reactant has to react within the layer. Any that splits elsewhere on the metal and diffuses in is left out. No other isomer of what leaves was searched.", "series": [{"series": "Selective deposition: a molecule's loss from a layer of Hthd [2,2,6,6-tetramethyl-3,5-heptanedione (enol)] on each surface, by H₂ [hydrogen]", "what_changes": "the surface"}, {"series": "Selective deposition: a molecule's loss from a layer of each inhibitor on bare Mo(110), by H₂ [hydrogen]", "what_changes": "the inhibitor"}, {"series": "Selective deposition: a molecule's loss from a layer of Hthd [2,2,6,6-tetramethyl-3,5-heptanedione (enol)] on bare Mo(110), by each co-reactant", "what_changes": "the co-reactant"}], "method": {"slab": "The slab was cut from the bulk crystal, with 4 atomic layers. The lowest 2 are held at the bulk's places. Its pattern was then repeated in a wider cell. It carries a layer of C₁₁H₁₉O₂ from Hthd, held by C–Mo and O–Mo bonds (Hthd → C₁₁H₁₉O₂* + ½ H₂), with 2 in the cell, or 1.3 per nm². Learned potentials proposed that packing, and it's full by our own criterion. For each sort of loss up to three molecules were tried, from the half that the potential finds better held (or the nearest pairs, for a disulfide), and the easiest is given. A weaker one may go sooner, and the last ones later. For this record DFT relaxed all but the 44 held atoms of the slab's 152 (Mo₈₈C₂₂H₃₈O₄), in a periodic cell of 12.96 by 13.34 Å at 117° (1.54 nm²) that is 27.5 Å high.", "dft": "Plane-wave PAW DFT, with a cutoff of 540 eV (around which the plane waves fade out), a 2×2 mesh of k-points shifted from Γ by 0.5 and 0.5 of a step, Gaussian smearing of 0.2 eV and a dipole correction. Each gas is one molecule in a box, at the same cutoff. Structures were converged on r²SCAN+rVV10's own forces, to 0.03 eV/Å unless a doubt says otherwise, by our optimiser, in which a learned potential only chooses the next point. Each energy is then a single point with a search for lower electronic states, magnetic ones included. The values in optB88-vdW, rev-vdW-DF2 and RPBE are such single points on r²SCAN+rVV10's structures, and not those methods' own minima or saddles. RPBE has no dispersion term, so can put a state that dispersion binds, as it does a large adsorbed molecule, far too high.", "search_for_poses": "The bound state is the lowest unreacted one that the searches for reactions met, so only places near the reacting sites were tried.", "search_for_reactions": "The sorts of reaction were chosen by rule, from the molecule's groups and the face's sites. Each was searched with the potential PET-MAD (PET-MAD-S 1.6, learned from r²SCAN without spin), with D3(BJ) added, from many docked starts at a few sites of each kind, by climbing from half-made bonds and by driving them. DFT followed the likeliest paths of the likeliest sorts, going by their tops and by how firmly their products are held. A product is its own path's, and a lower one may lie at another site. A saddle has a negative curvature in DFT, and was followed down on both sides. No barrier was searched for between the gas, the bound state and a path's own start. A lower path, or another reaction altogether, may exist.", "warnings": "The optimiser's points go through the program's interface for dynamics, which can warn of a trajectory's energy whenever the search jumps to an unrelated structure. A real change of electronic state at a given structure shows against its single point, and is then listed as a doubt.", "states": "All of these are r²SCAN+rVV10's, unless a key names another method. An atom's number is its place in the cell, and a bonded neighbour is any atom within about 1.3 times the sum of the covalent radii, which at a saddle can be a mere contact. Energies count from the surface before the step, with any arriving gas far away. An imaginary wavenumber is from DFT's curvature along a direction that the optimiser's model gave, so its size is a lower limit. Where a molecule has no bound empty level, its LUMO is a state of its box. A d band's centre is taken from 10 eV below the Fermi level to 5 eV above. The dipole is the whole cell's, and is positive where its positive end is on top. Lists of vibrations hold the other atoms still, and so can give a smaller imaginary one. Positions are those of the molecule and the atoms that hold it, with the vacuum along +z."}, "known_errors": ["This method's transition states missed our check against measurements: r²SCAN+rVV10 put 18 of 19, mostly of small molecules on silicon and metals, lower against the gas than experiments do, and was off by 0.38 eV on average (76% of their mean size, or 3.7 decades in a rate at 250 °C), and rev-vdW-DF2 by 0.30 eV (59%). A second check judged r²SCAN+rVV10's mean errors by pass marks that we fixed beforehand. Its measurements are mostly of small molecules, and its desorptions mostly of weakly bound ones, near 200 K. The 55 free-energy barriers to desorption from metals were 22% off, mostly too high, which passes, but is no better than guessing one value for all (rev-vdW-DF2 was 30% off, mostly too low, and misses). Without Au and Ag r²SCAN+rVV10's error is 32%, which would miss. The 31 on bare oxides and graphite were 18% off, which passes (rev-vdW-DF2 was 29% off, and misses). The 20 prefactors of desorption were 1.5 decades off, mostly too high, which only just passes, but is no better than guessing one value for all. The 16 free-energy barriers to a first reaction on metals were 26% off, mostly too low, which misses (rev-vdW-DF2 was 26% off, mostly too low, and misses). The 14 free-energy barriers to a layer's decomposition on metals were 51% off, mostly too high, which misses, and is no better than guessing one value for all (rev-vdW-DF2 was 50% off, and misses). The worst was four times too high, in a perfect layer that left its fragments no free site, and 3 more layers gave no value. The 10 chances that a precursor reacts at a collision were 4.2 decades off, too high in 8, which misses, and is no better than guessing one value for all (rev-vdW-DF2 was 4.0 decades off, too high in 8, and misses). About half of those references are our estimates from the dose that saturates a face, whereas the calculation is for its best site. The 12 chances that H₂ or CH₄ reacts at a collision with a metal were 1.6 decades off, too high in 12, which passes (rev-vdW-DF2 was 1.0 decades off, too high in 10, and passes). The 43 full layers' densities were 27% off, which misses. On metals the outcome was right for 42 of 43 molecules that react on heating, and 18 of 27 that leave whole, which misses. Another 5 of its slowest cases hadn't ended. No rate was checked for a precursor of Mo, Ru or Hf, on a native oxide, or for any precursor on a layer.", "Outside the rates, energies are electronic ones, extrapolated to no smearing, with no zero-point, thermal or entropy terms and no spin–orbit coupling. They hold for this slab and coverage, and the slab's size wasn't varied for this case.", "The layer is one small, perfect patch, and its neighbours' rearranging adds noise to every energy. A molecule beside a gap, a step or an earlier loss may go much sooner. One that has made further bonds to the face or to its neighbours, which this layer leaves out, may go much later.", "These are calculated steps on ideal slabs, and no forecast of whether or where a film grows, even where the methods agree. A rule that we built on such steps called 22 of 50 published cases of selective deposition rightly (44%), where always saying “no selectivity” gets 25."], "doubts": ["Some of these results are doubtful; see the notes after them."], "binding": {"value": {"quantity": "adsorption energy, which is negative where it binds. With its sign turned it's the barrier to desorption, if none lies in the way of adsorption", "eV": {"r²SCAN+rVV10": -0.48, "optB88-vdW": -0.31, "rev-vdW-DF2": -0.36, "RPBE": -0.12}, "agreement": "The slab's 3 methods with dispersion agree on the sign, and span 0.17 eV, or 35% of r²SCAN+rVV10's value. RPBE, without dispersion, has the same sign as r²SCAN+rVV10."}, "held_by": "2 bonds between its H and the face's Mo", "shortest_distances_Å": {"its H to the face's Mo": 1.85}, "its_most_stretched_bond": "H–H, by 23%", "states": {"the surface alone": {"bonded_neighbours_Å": {"Mo70": "10 Mo at 2.64 to 3.19"}, "bader_charges_e": {"Mo70": -0.08}, "work_function_eV": 3.36, "d_band_centres_from_the_fermi_level_eV": {"Mo70": -0.37}, "dipole_e_Å": 1.27}, "the free molecule": {"bonded_neighbours_Å": {"H153": "H154 0.74", "H154": "H153 0.74"}, "bader_charges_e": {"H153": 0.0, "H154": 0.0}, "homo_lumo_gap_eV": {"r²SCAN+rVV10": 10.91}}, "the bound molecule": {"bonded_neighbours_Å": {"Mo70": "H154 1.85, H153 1.86, 10 Mo at 2.66 to 3.18", "H153": "H154 0.91, Mo70 1.86", "H154": "H153 0.91, Mo70 1.85"}, "bader_charges_e": {"Mo70": 0.09, "H153": -0.12, "H154": -0.13, "sum over the atoms from the gas": -0.24}, "work_function_eV": 3.32, "dipole_e_Å": 1.3}}, "vibrations": {"method": "r²SCAN+rVV10, harmonic, with imaginary wavenumbers written as negative", "moving_atoms": "H2", "zero_point_energy_less_the_reactants_eV": 0.06, "wavenumbers_per_cm": [2163, 1647, 863, 324, 233, 151]}, "positions_Å": "Mo70 3.43 5.91 12.67; H153 3.27 5.13 14.35; H154 3.08 6.01 14.49"}, "reactions": [{"sort": "the group's replacement by the co-reactant", "equation": "C₁₁H₁₉O₂* + H₂ → Hthd + H*", "reacting_bonds": {"where_the_path's_search_began": "at a Mo atom bonded to ten Mo and one O, for the first molecule that was tried", "bonds_to_form": ["H154–O126"], "bonds_to_break": ["H153–H154"], "pairs_that_the_search_drew_together": ["H153–Mo75"], "bonds_free_to_break_or_stay": ["C125–Mo71", "O126–Mo71", "O126–Mo75", "O126–Mo76", "C127–Mo71", "C127–Mo72", "C128–Mo72", "O129–Mo76", "O129–Mo77"]}, "outcome": "One saddle was found on the path.", "doubts": ["Some of these results are doubtful; see the notes after them."], "values": [{"quantity": "barrier, from the bound molecule to the highest saddle", "eV": {"r²SCAN+rVV10": 1.12, "optB88-vdW": 1.15, "rev-vdW-DF2": 1.08, "RPBE": 1.12}, "agreement": "The slab's 3 methods with dispersion span 0.07 eV, or 6% of r²SCAN+rVV10's value."}, {"quantity": "energy of the highest saddle, from the reactants apart", "eV": {"r²SCAN+rVV10": 0.63, "optB88-vdW": 0.84, "rev-vdW-DF2": 0.71, "RPBE": 1.0}, "agreement": "The slab's 3 methods with dispersion agree on the sign, and span 0.21 eV, or 33% of r²SCAN+rVV10's value. RPBE, without dispersion, has the same sign as r²SCAN+rVV10."}, {"quantity": "largest rise to a saddle on the path itself", "definition": "The energy of the saddle less that of the path's start.", "eV": {"r²SCAN+rVV10": 1.49, "optB88-vdW": 1.43, "rev-vdW-DF2": 1.39, "RPBE": 1.35}, "agreement": "The slab's 3 methods with dispersion span 0.10 eV, or 7% of r²SCAN+rVV10's value."}, {"quantity": "reaction energy with all the products on the surface, from the reactants apart", "eV": {"r²SCAN+rVV10": 0.11, "optB88-vdW": 0.3, "rev-vdW-DF2": 0.22, "RPBE": 0.51}, "agreement": "The slab's 3 methods with dispersion agree on the sign, and span 0.19 eV, or 173% of r²SCAN+rVV10's value. RPBE, without dispersion, has the same sign as r²SCAN+rVV10."}, {"quantity": "reaction energy with the by-product in the gas, from the reactants apart", "eV": {"r²SCAN+rVV10": 3.0, "optB88-vdW": 2.92, "rev-vdW-DF2": 2.72, "RPBE": -0.18}, "agreement": "The slab's 3 methods with dispersion agree on the sign, and span 0.28 eV, or 9% of r²SCAN+rVV10's value. RPBE, without dispersion, has the opposite sign to r²SCAN+rVV10."}, {"quantity": "desorption energy of the by-product, which includes the surface's relaxation afterwards, with no barrier searched for", "eV": {"r²SCAN+rVV10": 2.89, "optB88-vdW": 2.62, "rev-vdW-DF2": 2.5, "RPBE": -0.69}, "agreement": "The slab's 3 methods with dispersion agree on the sign, and span 0.39 eV, or 13% of r²SCAN+rVV10's value. RPBE, without dispersion, has the opposite sign to r²SCAN+rVV10."}], "states": [{"state": "the path's start", "is": "a minimum", "energy_eV": -0.86, "lengths_Å": {"H154–O126": 2.15, "H153–H154": 3.65, "H153–Mo75": 2.06, "C125–Mo71": 2.24, "O126–Mo71": 2.73, "O126–Mo75": 2.34, "O126–Mo76": 2.1, "C127–Mo71": 2.44, "C127–Mo72": 2.47, "C128–Mo72": 2.23, "O129–Mo76": 2.17, "O129–Mo77": 2.05}, "bonded_neighbours_Å": {"Mo71": "H154 1.93, C125 2.24, C127 2.44, 10 Mo at 2.61 to 3.22", "Mo72": "C128 2.23, C127 2.47, 10 Mo at 2.66 to 3.26", "Mo75": "H154 2.02, H153 2.06, O126 2.34, 10 Mo at 2.66 to 3.19", "Mo76": "O126 2.10, O129 2.17, 10 Mo at 2.63 to 3.26", "Mo77": "O129 2.05, 10 Mo at 2.55 to 3.19", "C125": "O126 1.40, C127 1.46, C122 1.55, Mo71 2.24", "O126": "C125 1.40, Mo76 2.10, Mo75 2.34", "C127": "H143 1.08, C125 1.46, C128 1.47, Mo71 2.44, Mo72 2.47", "C128": "O129 1.41, C127 1.47, C130 1.55, Mo72 2.23", "O129": "C128 1.41, Mo77 2.05, Mo76 2.17", "H153": "Mo80 1.93, Mo70 2.00, Mo75 2.06", "H154": "Mo84 1.79, Mo71 1.93, Mo75 2.02"}, "bader_charges_e": {"Mo71": 0.4, "Mo72": 0.24, "Mo75": 0.42, "Mo76": 0.53, "Mo77": 0.33, "C125": 0.35, "O126": -1.14, "C127": -0.27, "C128": 0.27, "O129": -1.14, "H153": -0.49, "H154": -0.44, "sum over the atoms from the gas": -0.93}, "work_function_eV": 3.41, "dipole_e_Å": 1.23, "other_bonds_since_the_reactants": "Mo70–H153, Mo71–H154, Mo75–H154, Mo80–H153 and Mo84–H154 formed"}, {"state": "the saddle", "is": "a saddle", "energy_eV": 0.63, "lengths_Å": {"H154–O126": 1.23, "H153–H154": 2.99, "H153–Mo75": 2.05, "C125–Mo71": 2.18, "O126–Mo71": 2.56, "O126–Mo75": 2.83, "O126–Mo76": 2.32, "C127–Mo71": 2.5, "C127–Mo72": 2.44, "C128–Mo72": 2.18, "O129–Mo76": 2.14, "O129–Mo77": 2.1}, "angles_deg": {"H153–H154–O126": 100, "Mo71–O126–H154": 68, "Mo75–O126–H154": 36, "Mo76–O126–H154": 96}, "imaginary_wavenumber_per_cm": 1379, "bonded_neighbours_Å": {"Mo71": "C125 2.18, C127 2.50, 10 Mo at 2.63 to 3.35", "Mo72": "C128 2.18, C127 2.44, O129 2.50, 10 Mo at 2.68 to 3.21", "Mo75": "H154 1.98, H153 2.05, 10 Mo at 2.58 to 3.35", "Mo76": "O129 2.14, O126 2.32, 10 Mo at 2.74 to 3.21", "Mo77": "O129 2.10, 10 Mo at 2.55 to 3.16", "C125": "O126 1.43, C127 1.46, C122 1.54, Mo71 2.18", "O126": "H154 1.23, C125 1.43, Mo76 2.32", "C127": "H143 1.09, C125 1.46, C128 1.46, Mo72 2.44, Mo71 2.50", "C128": "O129 1.42, C127 1.46, C130 1.54, Mo72 2.18", "O129": "C128 1.42, Mo77 2.10, Mo76 2.14, Mo72 2.50", "H153": "Mo80 1.93, Mo70 2.03, Mo75 2.05", "H154": "O126 1.23, Mo75 1.98"}, "bader_charges_e": {"Mo71": 0.32, "Mo72": 0.29, "Mo75": 0.12, "Mo76": 0.43, "Mo77": 0.3, "C125": 0.24, "O126": -1.07, "C127": -0.25, "C128": 0.27, "O129": -1.15, "H153": -0.5, "H154": 0.14}, "work_function_eV": 3.36, "dipole_e_Å": 1.27, "other_bonds_since_the_reactants": "Mo70–H153 and Mo80–H153 formed"}, {"state": "the path's end", "is": "a minimum", "energy_eV": 0.11, "lengths_Å": {"H154–O126": 0.97, "H153–H154": 2.64, "H153–Mo75": 2.04, "C125–Mo71": 2.21, "O126–Mo71": 2.98, "O126–Mo75": 3.13, "O126–Mo76": 2.36, "C127–Mo71": 2.46, "C127–Mo72": 2.44, "C128–Mo72": 2.16, "O129–Mo76": 2.15, "O129–Mo77": 2.08}, "bonded_neighbours_Å": {"Mo71": "C125 2.21, C127 2.46, 10 Mo at 2.68 to 3.24", "Mo72": "C128 2.16, C127 2.44, O129 2.44, 10 Mo at 2.68 to 3.20", "Mo75": "H153 2.04, 10 Mo at 2.57 to 3.24", "Mo76": "O129 2.15, O126 2.36, 10 Mo at 2.73 to 3.20", "Mo77": "O129 2.08, 10 Mo at 2.55 to 3.18", "C125": "C127 1.47, C122 1.55, O126 1.47, Mo71 2.21", "O126": "H154 0.97, C125 1.47, Mo76 2.36", "C127": "H143 1.08, C128 1.47, C125 1.47, Mo72 2.44, Mo71 2.46", "C128": "O129 1.42, C127 1.47, C130 1.53, Mo72 2.16", "O129": "C128 1.42, Mo77 2.08, Mo76 2.15, Mo72 2.44", "H153": "Mo80 1.94, Mo75 2.04, Mo70 2.06", "H154": "O126 0.97"}, "bader_charges_e": {"Mo71": 0.3, "Mo72": 0.31, "Mo75": 0.07, "Mo76": 0.4, "Mo77": 0.29, "C125": 0.17, "O126": -1.11, "C127": -0.26, "C128": 0.26, "O129": -1.15, "H153": -0.51, "H154": 0.55}, "work_function_eV": 3.3, "dipole_e_Å": 1.32, "other_bonds_since_the_reactants": "Mo70–H153 and Mo80–H153 formed"}, {"state": "the surface after the step", "is": "a minimum", "lengths_Å": {"H153–Mo75": 2.07}, "bonded_neighbours_Å": {"Mo71": "10 Mo at 2.64 to 3.13", "Mo72": "10 Mo at 2.66 to 3.14", "Mo75": "H153 2.07, 10 Mo at 2.66 to 3.17", "Mo76": "10 Mo at 2.63 to 3.15", "Mo77": "10 Mo at 2.61 to 3.14", "H153": "Mo80 1.91, Mo70 2.05, Mo75 2.07"}, "bader_charges_e": {"Mo71": -0.08, "Mo72": -0.1, "Mo75": 0.06, "Mo76": -0.06, "Mo77": -0.04, "H153": -0.5}, "work_function_eV": 3.78, "dipole_e_Å": 0.93, "other_bonds_since_the_reactants": "Mo70–H153 and Mo80–H153 formed"}, {"state": "the leaving gas", "is": "a molecule of C₁₁H₂₀O₂", "lengths_Å": {"H154–O126": 1.03}, "bonded_neighbours_Å": {"C125": "O126 1.32, C127 1.37, C122 1.51", "O126": "H154 1.03, C125 1.32", "C127": "H143 1.08, C125 1.37, C128 1.43", "C128": "O129 1.25, C127 1.43, C130 1.53", "O129": "C128 1.25", "H154": "O126 1.03"}, "bader_charges_e": {"C125": 0.64, "O126": -1.2, "C127": -0.06, "C128": 0.89, "O129": -1.2, "H154": 0.65}, "homo_lumo_gap_eV": {"r²SCAN+rVV10": 4.04}}], "vibrations_at_its_top": {"method": "r²SCAN+rVV10, harmonic, with imaginary wavenumbers written as negative", "moving_atoms": "C11H21O2", "zero_point_energy_less_the_reactants_eV": 0.02, "wavenumbers_per_cm": [3132, 3121, 3117, 3105, 3095, 3094, 3089, 3089, 3086, 3055, 3054, 3041, 3019, 3014, 3012, 2978, 2955, 2857, 2823, 1505, 1498, 1492, 1488, 1485, 1483, 1477, 1467, 1460, 1454, 1444, 1428, 1400, 1398, 1391, 1373, 1370, 1352, 1341, 1338, 1251, 1244, 1243, 1235, 1209, 1197, 1180, 1164, 1097, 1048, 1033, 1032, 1025, 1004, 983, 952, 951, 946, 944, 923, 919, 901, 836, 835, 828, 801, 768, 743, 707, 697, 578, 573, 536, 498, 472, 425, 411, 403, 387, 384, 373, 361, 355, 338, 318, 300, 287, 280, 268, 252, 231, 223, 196, 180, 166, 128, 115, 90, 83, 74, 62, 55, -1386]}, "positions_Å": {"the saddle": "Mo70 3.43 5.92 12.59; Mo71 8.14 1.59 12.72; Mo72 7.69 -1.13 12.69; Mo75 5.68 3.85 12.55; Mo76 5.36 1.08 12.76; Mo77 4.93 -1.67 12.54; Mo80 3.03 3.21 12.60; C121 9.86 1.95 16.21; C122 8.41 2.36 16.03; C123 8.35 3.87 15.81; C124 7.62 2.04 17.32; C125 7.76 1.60 14.86; O126 6.43 2.03 14.58; C127 7.93 0.15 14.75; C128 6.94 -0.92 14.73; O129 5.72 -0.54 14.11; C130 6.73 -1.84 15.94; C131 5.67 -1.19 16.85; C132 8.04 -2.03 16.70; C133 6.22 -3.22 15.56; H134 9.96 0.90 16.52; H135 10.33 2.56 16.98; H136 10.43 2.09 15.29; H137 7.33 4.22 15.67; H138 8.97 4.16 14.94; H139 8.78 4.39 16.67; H140 7.72 0.99 17.58; H141 6.56 2.27 17.19; H142 8.01 2.64 18.15; H143 8.87 -0.17 15.20; H144 4.70 -1.17 16.35; H145 5.57 -1.76 17.78; H146 5.94 -0.16 17.10; H147 7.91 -2.76 17.50; H148 8.81 -2.41 16.02; H149 8.40 -1.10 17.14; H150 6.03 -3.83 16.45; H151 6.98 -3.78 14.98; H152 5.28 -3.17 14.99; H153 4.08 4.37 13.73; H154 6.76 3.07 14.00", "the surface after the step": "Mo70 3.42 5.92 12.61; Mo71 8.01 1.62 12.60; Mo72 7.63 -1.09 12.61; Mo75 5.73 3.76 12.60; Mo76 5.34 1.06 12.58; Mo77 4.99 -1.63 12.58; Mo80 3.05 3.23 12.59; H153 4.10 4.35 13.73"}, "notes_on_the_results": {"doubts": ["At the path's start H153–H154 parted already. No saddle was located for that, and one may lie higher."]}}], "rates": {"about": "Rates are by transition-state theory, from each named method's energies on r²SCAN+rVV10's structures, with a value for each temperature. The spread is the range of the methods' logarithms. rev-vdW-DF2 and optB88-vdW are close kin, so their agreement shows little. Gases are ideal, with their translation, rigid rotation, symmetry number and spin. Calculated vibrations are r²SCAN+rVV10's harmonic ones, of the whole molecule and of the surface's light atoms that it engages. A small imaginary one counts as real, and any under 50 cm⁻¹ is raised to that. Every site is taken to cover 0.2 nm², to match the calculated one, to ignore its neighbours and to trap each molecule that strikes it while it's empty. Desorption follows from that by detailed balance. “At once” marks a constant over kT/h, about 10¹³ s⁻¹, where this theory fails and no spread is given. A reaction's rate is how fast an unreacted site is converted for good, if that were its only reaction. A layer's group that leaves as a molecule counts as lost only once it's in the gas. The rate includes the wait for a molecule, so it can't exceed the collisions, and methods that all reach that limit may still differ on the barrier. Tunnelling, other conformers and a weakly bound molecule's free gliding are left out, so the spread isn't the whole error. These are single steps on an ideal face, and not rates of growth.", "celsius": [150, 250, 350, 450], "gas_pressure_Pa": 10, "log10_collisions_with_a_site_per_second": [5.3, 5.2, 5.2, 5.1], "the_whole_molecule": {"vibrations": "calculated", "entropy_of_adsorption_J_per_mol_K_at_250_C_and_1_bar": -106, "desorption": {"log10_prefactor_per_second_at_250_C": 14.5, "arrhenius_activation_energy_eV_at_250_C": {"r²SCAN+rVV10": 0.45, "rev-vdW-DF2": 0.33, "optB88-vdW": 0.27}, "log10_rate_constant_per_second": {"r²SCAN+rVV10": [9.2, 10.2, 10.9, 11.4], "rev-vdW-DF2": [10.6, 11.4, 11.9, 12.2], "optB88-vdW": [11.3, 11.9, 12.3, 12.6], "spread": [2.1, 1.7, 1.4, 1.2]}}, "log10_share_of_sites_taken_if_it_did_not_react": {"r²SCAN+rVV10": [-3.9, -5.0, -5.7, -6.2], "rev-vdW-DF2": [-5.4, -6.2, -6.7, -7.1], "optB88-vdW": [-6.0, -6.7, -7.1, -7.5], "spread": [2.1, 1.7, 1.4, 1.3]}}, "reactions": [{"equation": "C₁₁H₁₉O₂* + H₂ → Hthd + H*", "vibrations": "calculated", "over_its_transition_state_from_the_bound_molecule": {"log10_prefactor_per_second_at_250_C": 12.3, "arrhenius_activation_energy_eV_at_250_C": {"r²SCAN+rVV10": 1.07, "rev-vdW-DF2": 1.03, "optB88-vdW": 1.1}, "log10_rate_constant_per_second": {"r²SCAN+rVV10": [-0.4, 2.0, 3.7, 4.9], "rev-vdW-DF2": [0.1, 2.4, 4.0, 5.2], "optB88-vdW": [-0.8, 1.7, 3.4, 4.7], "spread": [0.9, 0.7, 0.6, 0.5]}}, "log10_reverse_rate_constant_per_second": {"r²SCAN+rVV10": [8.8, 9.7, 10.2, 10.7], "rev-vdW-DF2": [9.1, 9.9, 10.4, 10.8], "optB88-vdW": [8.5, 9.4, 10.1, 10.5], "spread": [0.6, 0.5, 0.3, 0.3]}, "desorption_of_its_by_product": {"log10_prefactor_per_second_at_250_C": 20.0, "arrhenius_activation_energy_eV_at_250_C": {"r²SCAN+rVV10": 2.92, "rev-vdW-DF2": 2.53, "optB88-vdW": 2.64}, "log10_rate_constant_per_second": {"r²SCAN+rVV10": [-14.8, -8.1, -3.6, -0.4], "rev-vdW-DF2": [-10.1, -4.3, -0.5, 2.3], "optB88-vdW": [-11.5, -5.5, -1.4, 1.5], "spread": [4.7, 3.8, 3.1, 2.7]}}, "log10_chance_that_a_colliding_molecule_reacts_before_it_leaves": {"r²SCAN+rVV10": [-33.1, -25.9, -21.0, -17.6], "rev-vdW-DF2": [-29.8, -23.2, -18.8, -15.6], "optB88-vdW": [-32.1, -25.1, -20.4, -17.0], "spread": [3.3, 2.7, 2.2, 2.0]}, "log10_rate_per_site_per_second": {"r²SCAN+rVV10": [-28.0, -20.7, -15.9, -12.4], "rev-vdW-DF2": [-24.5, -18.0, -13.6, -10.5], "optB88-vdW": [-26.9, -19.9, -15.2, -11.8], "spread": [3.5, 2.7, 2.3, 1.9]}}]}, "notes_on_the_results": {"doubts": ["The bound molecule has a bond far longer than in the gas (H–H, by 23%), so it's only loosely called whole."]}, "run_times": ["r²SCAN+rVV10 relaxation, with the learned potential PET-MAD choosing the steps, 10 runs (121 to 154 atoms): 184 to 5,419 s each on 16 vCPUs (AMD EPYC, Intel Xeon).", "r²SCAN+rVV10 single point, with a search for lower electronic states, 15 runs (121 to 154 atoms): 1,085 to 3,834 s each on 16 vCPUs (AMD EPYC, Intel Xeon).", "r²SCAN+rVV10 relaxation of a molecule in the DFT code, with the learned potential PET-MAD choosing the steps (2 atoms): 13 s on 8 vCPUs (AMD EPYC).", "r²SCAN+rVV10 single point of a molecule in the DFT code, with a search for lower electronic states (2 atoms): 18 s on 8 vCPUs (AMD EPYC).", "search for the step's paths with the learned potential PET-MAD and D3(BJ) (154 atoms): 8,327 s on 32 vCPUs (AMD EPYC).", "r²SCAN+rVV10 search for saddles and their ends in the DFT code, with the learned potential PET-MAD choosing the steps, 6 runs (154 atoms): 6,119 to 24,129 s each on 16 vCPUs (AMD EPYC, Intel Xeon).", "r²SCAN+rVV10 relaxation of a molecule in the DFT code, with the learned potential PET-MAD choosing the steps, 2 runs (33 atoms): 61 to 100 s each on 16 vCPUs (Intel Xeon).", "r²SCAN+rVV10 single point of a molecule in the DFT code, with a search for lower electronic states, 2 runs (33 atoms): 36 to 128 s each on 16 vCPUs (AMD EPYC, Intel Xeon).", "anneals by molecular dynamics, and relaxations with a learned potential, and not DFT, 2 runs (121 atoms): 18 to 67 s each on one shared H100.", "rev-vdW-DF2 single point of a molecule in the DFT code, with a search for lower electronic states (2 atoms): 10 s on 8 vCPUs (AMD EPYC).", "optB88-vdW single point of a molecule in the DFT code, with a search for lower electronic states (2 atoms): 10 s on 8 vCPUs (AMD EPYC).", "RPBE single point of a molecule in the DFT code, with a search for lower electronic states (2 atoms): 6 s on 8 vCPUs (AMD EPYC).", "rev-vdW-DF2 single point of a molecule in the DFT code, with a search for lower electronic states, 2 runs (33 atoms): 23 to 55 s each on 16 vCPUs (AMD EPYC, Intel Xeon).", "optB88-vdW single point of a molecule in the DFT code, with a search for lower electronic states, 2 runs (33 atoms): 24 to 46 s each on 16 vCPUs (AMD EPYC, Intel Xeon).", "RPBE single point of a molecule in the DFT code, with a search for lower electronic states, 2 runs (33 atoms): 12 to 44 s each on 16 vCPUs (AMD EPYC, Intel Xeon).", "rev-vdW-DF2 single point, with a search for lower electronic states, 2 runs (152 to 154 atoms): 653 to 1,844 s each on 16 vCPUs (AMD EPYC, Intel Xeon).", "optB88-vdW single point, with a search for lower electronic states, 2 runs (152 to 154 atoms): 594 to 779 s each on 16 vCPUs (AMD EPYC, Intel Xeon).", "RPBE single point, with a search for lower electronic states, 2 runs (152 to 154 atoms): 516 to 650 s each on 16 vCPUs (AMD EPYC).", "rev-vdW-DF2 single points on 4 structures in the DFT code, with a search for lower electronic states, 2 runs (154 atoms): 2,292 to 3,291 s each on 16 vCPUs (AMD EPYC, Intel Xeon).", "optB88-vdW single points on 4 structures in the DFT code, with a search for lower electronic states, 2 runs (154 atoms): 2,042 to 2,880 s each on 16 vCPUs (AMD EPYC).", "RPBE single points on 4 structures in the DFT code, with a search for lower electronic states, 2 runs (154 atoms): 2,686 to 3,609 s each on 16 vCPUs (Intel Xeon).", "r²SCAN+rVV10 force constants by finite differences in the DFT code, 12 runs (33 to 154 atoms): 363 to 5,278 s each on 16 vCPUs (AMD EPYC, Intel Xeon).", "r²SCAN+rVV10 force constants by finite differences in the DFT code (2 atoms): 25 s on 8 vCPUs (AMD EPYC)."]}